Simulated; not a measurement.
{"formula": "Ca3SbBO3", "space_group": "P6_3/mmc", "property": "point defect", "of": {"defect": "Sb vacancy"}, "method": {"name": "r²SCAN supercell at one k-point, searched from several starting structures in PBEsol, corrected for its size, and set against HSE06's band edges", "program": "VASP 6.6.1, with our DFT code for the band edges and the permittivity, and pydefect 0.10.1 for the correction", "known_error": "Seven anion vacancies' levels were 0.6 eV from measured ones on average; formation energies were 0.5 eV off for Schottky and Frenkel pairs, nearly all in halides, and a like calculation of neutral oxygen vacancies was 0.8 eV off."}, "notes": ["Charges from +3 to −1 were calculated, in a supercell of 64 atoms whose images lie 10.3 Å apart. There, at one mean-value k-point, away from Γ, VASP relaxed eleven defect structures with PBEsol, and then, with r²SCAN, the best at each charge that the defect held. A relaxation stops, often at its first step in the second functional, once it is predicted to gain under 4 meV more in the first or 8 meV in the second, and that gain is counted. One that runs out of steps may have up to 50 meV left. The size correction (after Kumagai and Oba) uses a static permittivity of 10.0 to 13.8 by axis.", "The band edges are HSE06's, by our DFT code, 2.9 eV apart. Aligned by the mean electrostatic potential, HSE06's valence-band top lies 0.21 eV below r²SCAN's, and its conduction-band bottom 0.16 eV above r²SCAN's, whose gap is 2.53 eV with the supercell's settings. These values leave out spin–orbit coupling, which narrows the ground state's gap by 0.16 eV. Unless it is said below, a deep level stays put while those edges move, so its depth changes by that edge's shift.", "Each charge's spin was chosen at a k-point that splits degenerate levels, and in PBEsol unless another came close there, so a higher one may be the true one.", "The remaining notes are on the crystal's structure and ground state.", "The gap in r²SCAN is typically 20 to 30% too narrow, by our tests.", "With spin–orbit coupling a gap in r²SCAN is usually too narrow, so it needn't be nearer the real one than the gap without."], "caution": "Some of these results are doubtful; see the notes after them.", "values": {"stable_charges": null, "transition_levels": null, "formation_energy_with_fermi_level_at_valence_band_top_eV": null, "formation_energy_with_fermi_level_in_mid_gap_eV": null}, "structure": {"cell": {"a": 5.132, "c": 12.781}, "sites": [["Ca", "2b", 0, 0, 0.25], ["Ca", "4f", "1/3", "2/3", 0.6135], ["Sb", "2a", 0, 0, 0], ["B", "2c", "1/3", "2/3", 0.25], ["O", "6h", 0.4879, 0.9758, 0.25]], "relaxed_in": "r²SCAN", "starting_structure": "a calculated one, made by putting other elements into a structure from the Materials Project or the Crystallography Open Database and relaxing it with the learned potential PET-OMat"}, "ground_state": {"method": "r²SCAN", "program": "our DFT code", "energy_above_hull_meV_per_atom": 0, "magnetic_order": "none"}, "notes_on_the_results": {"notes": ["The defect's levels aren't settled, since at a charge of +2 a run didn't finish or didn't settle.", "The study goes on without counting those runs of the defect, so none of the numbers below is settled. As the Fermi level rises through the gap, the defect's charge goes from +2 to +1, then 0, then −1. (+2/+1) lies 0.77 eV above the valence-band top and 2.13 eV below the conduction-band bottom. (+1/0) lies 2.31 eV above the valence-band top and 0.58 eV below the conduction-band bottom. (0/−1) lies 2.72 eV above the valence-band top and 0.18 eV below the conduction-band bottom.", "At a charge of +2, with one unpaired electron, its 8 nearest Ca (at first 3.20 to 3.30 Å away) move about 0.15 Å outwards. At a charge of +1, its 8 nearest Ca (at first 3.20 to 3.30 Å away) move about 0.05 Å outwards. At a charge of 0, with one unpaired electron and 61% of the atoms' spin on six Ca, its 8 nearest Ca (at first 3.20 to 3.30 Å away) move by under 0.05 Å on average. At a charge of −1, with two unpaired electrons and 68% of the atoms' spin on eight Ca, its 8 nearest Ca (at first 3.20 to 3.30 Å away) move about 0.05 Å inwards.", "Formation energy, not settled: 2.78 eV with the Fermi level in mid-gap (0.57 eV at the valence-band top and 3.47 eV at the conduction-band bottom), under the conditions of growth that favour the defect most, with a chemical potential, counted from the element at 0 K, of −1.20 eV for Sb, in equilibrium with solid CaB₆ from the Materials Project, solid Ca₃(BO₃)₂ from the Materials Project and solid CaO from the Materials Project. Under the conditions that favour it least, it costs 1.20 eV more.", "At a charge of +2 the defect can capture an electron from the conduction-band bottom, which frees 2.13 eV. Its luminescence isn't settled, since its levels aren't, so these numbers are only for information. The atoms then move, by 2.0 amu^½ Å in mass-weighted distance, and give 0.51 eV to phonons, so the emission peaks at 1.62 eV. Of that relaxation, 0.26 eV is the correction for the cell's size, mostly for the ions' polarisation beyond it. The motion and its forces are only those within the cell. By the forces that set off that motion, the phonons' mean energy is 46 meV, and so the Huang–Rhys factor is 11. That makes the band 0.36 eV wide at half its height in the cold, and 0.43 eV at 300 K. The two states' parabolas cross 1.3 eV up, which is the classical barrier to capture without light. Any error in HSE06's gap passes into these energies.", "At a charge of +2 at least one starting structure didn't settle, or rearranged the whole cell, and is left out."]}, "run_times": {"this_property": ["Our DFT code, r²SCAN single point (16 atoms, 50 k-points): 10 s on 4 vCPUs (Intel Xeon).", "Our DFT code, HSE06 single point with band energies (16 atoms, 50 k-points, bands at 1 k-point): 49 s on 16 vCPUs (Intel Xeon).", "Our DFT code, r²SCAN single point with band energies (16 atoms, 108 k-points, bands at 4 k-points): 16 s on 4 vCPUs (Intel Xeon).", "Our DFT code, r²SCAN DFPT Γ-point phonons, permittivity and Born charges with their ground state (16 atoms, 81 k-points, further k-points of its own for the field's response): 46 s on 16 vCPUs (AMD EPYC).", "pydefect, finite-size charge corrections, 14 runs: 1 to 3 s each on 4 vCPUs, summing to 31 s.", "Its runs, timed or not, include those on the perfect crystal, and any on an element, but not those behind its hull of competing phases."]}}